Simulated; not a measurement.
{"material": "amorphous SiO₂/largely crystalline HfO₂ with an oxide layer of 50% Mo and 50% Ta", "family": "dipole layers between amorphous silica and largely crystalline hafnia", "design": {"dopant": "Mo", "codopant": "Ta", "share": 50}, "added_cations_1e14_per_cm2": {"Mo": 3.63, "Ta": 3.63}, "method": "Learned potentials made this structure. NEP89 quenched the two films, and PET-MAD relaxed them, and then, with every mass set to 25 u, melted the middle of the stack at 5000 K, held it at 3200 K for 4.5 ps, cooled it to 1400 K in 9 ps and then to 100 K, and relaxed it. r²SCAN at 500 eV (PAW, Γ point, dipole correction) then relaxed it for up to 12 steps, towards 0.12 eV/Å. Atoms tagged 0 stayed where the potentials put them, and those tagged 2 moved as one body. The undoped stacks' and crystalline oxides' values were calculated beforehand in the DFT code, with the same PAW files. A threshold shift is the vacuum step of a blank, which is the same stack with a layer of HfO₂, less this stack's.", "check_against_measurements": "This method missed its check: for six elements, differences between mean shifts were 0.32 V off, where 0.25 was allowed and predicting no change gives 0.44. That supports a large change's direction, and not its size. The other quantities are unchecked. No measured shift was compared for Mo.", "limits": "There is no silicon channel, gate metal or fixed charge, and the layer was put at the interface by hand. The potentials have no explicit long-range electrostatics. PET-MAD's energies favour large dipoles more than r²SCAN's do, so it probably exaggerates differences between layers. The slab's free faces can set its gap. The melt's height is fixed by an assumed volume for each oxide, which the added thickness mostly repeats.", "note": "This is one small glass. Its step scatters from glass to glass by 0.6 to 1.2 V, depending on the layer, so only the mean of many is a prediction. A state's shares are as the DFT code divides it among the atoms, and another division would give other shares.", "zero_of_the_shifts": "The blank only adds HfO₂ to HfO₂, which should shift nothing, yet its vacuum step lies 0.26 ± 0.05 V from that of the stack with no layer, for an unknown cause. So the zero of these shifts is unsure by about that much, and those from the blank were mostly more negative than the measured ones.", "threshold_shift_of_all_cells_V": {"mean": -0.344, "standard_error": 0.074, "cells": 125, "mean_from_the_stack_with_no_layer": -0.078}, "r2SCAN": {"vacuum_step_hafnia_less_silica_eV": -0.921, "slab_gap_eV": 2.858, "highest_filled_state_shares": {"Si": 0.0, "O": 0.95, "Hf": 0.05, "Mo": 0.0, "Ta": 0.0}, "lowest_empty_state_shares": {"Si": 0.01, "O": 0.4, "Hf": 0.02, "Mo": 0.54, "Ta": 0.04}, "threshold_shift_V": -0.705, "largest_force_left_eV_per_angstrom": 0.096, "dopants": {"Mo": {"effective_coordination_number": 3.94, "oxygen_bond_angstrom": 1.792, "share_of_its_oxygens_on_Si": 0.11, "share_of_its_oxygens_on_Hf": 0.44}, "Ta": {"effective_coordination_number": 5.27, "oxygen_bond_angstrom": 1.962, "share_of_its_oxygens_on_Si": 0.0, "share_of_its_oxygens_on_Hf": 0.76}}, "Si_O_Si_bridges": 47, "oxygens_on_one_Si": 2, "O_O_bonds": 0}, "structure_from_the_learned_potentials": {"cell_angstrom": [10.5, 10.5, 30.0], "elements": "Si Si O O Si O O Si O Si Si Si O O O O Si Si O O O O Si O O O O O Si O Si O O O O O Si O Si O Si O O O O O O O O O Si O Si Si Si Si O Si O O O O O Si Si O O O O O O Si O O O O O O Hf O O O O O Hf O O Hf O Hf O O Hf O O O Hf Hf O Hf Hf O O Hf O O O O Hf Hf O Hf Hf Hf O O O O Hf O O O O O O O Hf O Hf Hf O O Hf O O O O Hf Hf Hf O Hf O O Mo O O O Ta O O O Mo O Ta Mo O O O Ta O O O O O O O O O O Ta O O Mo", "tags": "100111101110010111010010101001011010100111000111111010001110000100111010112212212112222221111121121222211212222121211112221111112122212121211122111111111111111111111111111111", "positions_angstrom": [[7.325, 4.094, 11.902], [10.06, 7.42, 6.135], [2.42, 7.739, 7.273], [3.69, 8.171, 9.615], [10.336, 1.748, 12.948], [0.594, 3.428, 9.275], [6.213, 5.866, 9.739], [6.4, 3.985, 6.681], [5.431, 10.346, 10.337], [2.455, 1.586, 11.739], [7.593, 1.189, 12.261], [7.18, 6.887, 5.829], [9.618, 8.591, 7.187], [3.94, 1.172, 12.207], [2.889, 2.609, 8.197], [0.637, 9.446, 9.832], [0.73, 3.629, 10.866], [7.495, 4.936, 9.315], [6.654, 5.325, 5.739], [0.405, 5.171, 11.154], [2.307, 5.9, 5.478], [6.117, 7.909, 5.098], [5.057, 5.3, 10.763], [0.992, 3.598, 6.672], [4.195, 4.285, 9.83], [8.722, 7.001, 5.269], [9.813, 7.504, 11.138], [6.251, 1.048, 8.245], [8.091, 9.01, 7.552], [5.789, 4.602, 12.04], [3.432, 8.661, 8.124], [2.215, 0.846, 10.334], [10.292, 2.503, 14.348], [0.709, 1.144, 8.119], [7.972, 8.522, 13.421], [4.889, 4.062, 7.251], [9.485, 5.933, 11.034], [2.571, 5.163, 7.952], [4.986, 8.916, 5.723], [1.954, 7.845, 11.5], [1.545, 0.106, 9.078], [0.201, 9.276, 12.64], [0.806, 8.001, 5.231], [0.138, 6.085, 6.896], [6.625, 2.439, 6.1], [6.319, 0.298, 12.755], [10.13, 2.693, 11.636], [8.584, 1.705, 16.943], [9.124, 5.389, 16.914], [8.856, 5.765, 9.542], [3.531, 7.891, 11.19], [2.778, 10.134, 8.116], [0.54, 8.546, 11.203], [1.266, 2.675, 8.006], [3.678, 4.028, 8.318], [6.469, 0.862, 6.62], [4.166, 6.447, 11.442], [4.969, 10.448, 11.891], [7.495, 3.678, 10.34], [7.447, 4.266, 7.88], [7.717, 10.283, 6.564], [4.834, 8.659, 7.329], [3.55, 8.438, 5.036], [6.787, 0.242, 9.55], [1.484, 5.181, 6.726], [7.299, 7.582, 7.314], [2.18, 3.168, 11.452], [7.723, 9.506, 9.047], [9.037, 0.696, 12.908], [5.354, 0.035, 5.696], [4.238, 9.018, 12.14], [2.321, 7.546, 5.658], [5.28, 6.072, 19.24], [2.388, 3.64, 14.441], [3.631, 4.39, 24.912], [6.076, 7.884, 24.96], [7.868, 0.938, 21.293], [6.396, 6.132, 23.148], [7.513, 0.884, 23.428], [2.643, 6.04, 19.13], [3.675, 6.129, 22.952], [5.043, 4.272, 21.122], [5.019, 8.929, 19.032], [8.93, 9.632, 22.951], [7.513, 4.383, 23.434], [8.884, 7.884, 24.909], [3.63, 0.885, 24.903], [2.264, 7.881, 23.43], [6.071, 0.88, 24.953], [1.219, 4.387, 19.753], [6.976, 4.275, 17.383], [4.336, 1.246, 16.468], [8.985, 9.831, 20.755], [7.239, 6.08, 15.0], [8.877, 0.886, 24.904], [1.872, 1.488, 17.519], [1.296, 7.743, 19.642], [10.178, 6.132, 24.537], [0.04, 6.011, 19.209], [2.264, 4.383, 23.434], [4.929, 9.63, 24.532], [6.395, 2.634, 23.146], [1.15, 9.633, 23.15], [6.416, 4.328, 19.6], [1.365, 7.708, 17.588], [6.075, 4.379, 24.964], [2.589, 7.712, 21.224], [8.923, 2.637, 22.952], [4.926, 6.131, 24.54], [2.261, 0.884, 23.432], [3.674, 2.64, 22.953], [9.153, 6.142, 20.86], [7.516, 7.882, 23.434], [4.094, 2.383, 20.881], [1.145, 6.132, 23.143], [4.945, 2.914, 18.978], [5.115, 0.742, 21.145], [10.367, 2.865, 19.108], [9.091, 2.609, 20.894], [8.882, 4.39, 24.91], [3.677, 9.63, 22.947], [1.144, 2.633, 23.142], [10.391, 0.978, 21.063], [9.257, 8.236, 17.333], [2.456, 4.595, 21.308], [2.456, 2.695, 19.558], [1.213, 0.92, 19.523], [7.713, 6.1, 19.48], [10.176, 9.631, 24.539], [3.964, 6.06, 20.873], [0.826, 7.88, 24.96], [0.82, 0.884, 24.961], [4.926, 2.632, 24.539], [2.558, 0.865, 21.265], [0.824, 4.38, 24.96], [7.733, 4.361, 21.313], [3.633, 7.883, 24.902], [3.922, 9.731, 20.74], [10.175, 2.633, 24.537], [3.05, 6.456, 17.102], [2.032, 9.58, 19.546], [8.484, 10.124, 17.415], [6.4, 9.631, 23.14], [8.923, 6.134, 22.951], [9.46, 9.002, 14.006], [6.482, 10.075, 16.937], [0.214, 3.49, 16.726], [3.918, 0.547, 18.818], [9.005, 3.349, 17.576], [9.896, 10.448, 18.88], [10.14, 7.576, 14.917], [7.744, 7.876, 21.274], [6.547, 5.893, 16.52], [9.232, 10.056, 15.418], [6.518, 7.72, 19.667], [0.822, 4.004, 14.974], [5.17, 7.81, 21.1], [10.195, 8.032, 20.784], [0.102, 5.154, 13.954], [10.289, 6.847, 16.717], [6.71, 7.379, 17.484], [7.479, 2.733, 12.758], [4.773, 5.836, 16.202], [8.401, 5.316, 12.109], [10.291, 4.387, 21.157], [3.807, 8.414, 16.71], [7.685, 1.028, 10.65], [7.943, 2.98, 19.24], [1.478, 5.76, 16.112], [3.191, 3.964, 17.218], [4.704, 9.928, 17.384], [1.32, 1.092, 12.798], [7.637, 9.31, 19.237], [3.467, 2.295, 17.683]]}, "structure_after_r2SCAN": {"cell_angstrom": [10.5, 10.5, 30.0], "elements": "Si Si O O Si O O Si O Si Si Si O O O O Si Si O O O O Si O O O O O Si O Si O O O O O Si O Si O Si O O O O O O O O O Si O Si Si Si Si O Si O O O O O Si Si O O O O O O Si O O O O O O Hf O O O O O Hf O O Hf O Hf O O Hf O O O Hf Hf O Hf Hf O O Hf O O O O Hf Hf O Hf Hf Hf O O O O Hf O O O O O O O Hf O Hf Hf O O Hf O O O O Hf Hf Hf O Hf O O Mo O O O Ta O O O Mo O Ta Mo O O O Ta O O O O O O O O O O Ta O O Mo", "tags": "100111101110010111010010101001011010100111000111111010001110000100111010112212212112222221111121121222211212222121211112221111112122212121211122111111111111111111111111111111", "positions_angstrom": [[7.347, 4.129, 11.893], [10.06, 7.42, 6.135], [2.42, 7.739, 7.273], [3.687, 8.181, 9.617], [10.352, 1.86, 12.974], [0.602, 3.434, 9.27], [6.207, 5.878, 9.714], [6.4, 3.985, 6.681], [5.445, 10.377, 10.341], [2.457, 1.614, 11.744], [7.608, 1.229, 12.266], [7.18, 6.887, 5.829], [9.618, 8.591, 7.187], [3.94, 1.181, 12.204], [2.889, 2.609, 8.197], [0.644, 9.454, 9.837], [0.747, 3.668, 10.854], [7.502, 4.963, 9.304], [6.654, 5.325, 5.739], [0.43, 5.216, 11.101], [2.307, 5.9, 5.478], [6.117, 7.909, 5.098], [5.058, 5.32, 10.748], [0.992, 3.598, 6.672], [4.198, 4.29, 9.827], [8.722, 7.001, 5.269], [9.824, 7.536, 11.154], [6.251, 1.048, 8.245], [8.091, 9.01, 7.552], [5.809, 4.631, 12.015], [3.432, 8.661, 8.124], [2.203, 0.86, 10.346], [10.324, 2.675, 14.338], [0.709, 1.144, 8.119], [7.967, 8.632, 13.418], [4.889, 4.062, 7.251], [9.502, 5.97, 11.022], [2.571, 5.163, 7.952], [4.986, 8.916, 5.723], [1.965, 7.892, 11.529], [1.547, 0.111, 9.085], [0.198, 9.351, 12.639], [0.806, 8.001, 5.231], [0.138, 6.085, 6.896], [6.625, 2.439, 6.1], [6.334, 0.338, 12.754], [10.136, 2.758, 11.634], [8.556, 1.962, 17.037], [9.137, 5.656, 17.036], [8.852, 5.809, 9.536], [3.537, 7.912, 11.196], [2.778, 10.134, 8.116], [0.544, 8.584, 11.233], [1.266, 2.675, 8.006], [3.678, 4.028, 8.318], [6.469, 0.862, 6.62], [4.162, 6.459, 11.432], [4.986, 10.471, 11.894], [7.523, 3.711, 10.334], [7.447, 4.266, 7.88], [7.717, 10.283, 6.564], [4.834, 8.659, 7.329], [3.55, 8.438, 5.036], [6.803, 0.257, 9.555], [1.484, 5.181, 6.726], [7.299, 7.582, 7.314], [2.193, 3.197, 11.444], [7.728, 9.513, 9.047], [9.06, 0.781, 12.942], [5.354, 0.035, 5.696], [4.27, 9.032, 12.134], [2.321, 7.546, 5.658], [5.284, 6.375, 19.334], [2.461, 3.702, 14.619], [3.628, 4.684, 25.006], [6.074, 8.178, 25.054], [7.881, 1.224, 21.379], [6.393, 6.426, 23.242], [7.51, 1.178, 23.522], [2.648, 6.321, 19.237], [3.673, 6.423, 23.046], [5.045, 4.574, 21.214], [5.085, 9.302, 19.163], [8.927, 9.926, 23.045], [7.511, 4.678, 23.528], [8.881, 8.179, 25.003], [3.627, 1.179, 24.997], [2.262, 8.176, 23.524], [6.069, 1.174, 25.047], [1.219, 4.678, 19.852], [6.973, 4.578, 17.482], [4.365, 1.578, 16.583], [9.009, 10.133, 20.83], [7.292, 6.406, 15.111], [8.875, 1.18, 24.998], [1.884, 1.816, 17.596], [1.303, 8.037, 19.724], [10.175, 6.426, 24.631], [0.044, 6.303, 19.323], [2.262, 4.678, 23.528], [4.927, 9.924, 24.626], [6.392, 2.928, 23.24], [1.147, 9.927, 23.244], [6.42, 4.622, 19.7], [1.393, 7.922, 17.656], [6.072, 4.673, 25.058], [2.571, 7.997, 21.317], [8.921, 2.932, 23.046], [4.924, 6.425, 24.634], [2.259, 1.178, 23.526], [3.672, 2.934, 23.047], [9.158, 6.43, 20.954], [7.514, 8.176, 23.527], [4.078, 2.684, 20.976], [1.143, 6.426, 23.237], [4.95, 3.203, 19.074], [5.112, 1.053, 21.249], [10.353, 3.181, 19.159], [9.091, 2.898, 20.982], [8.879, 4.684, 25.004], [3.675, 9.924, 23.041], [1.142, 2.927, 23.236], [10.402, 1.28, 21.11], [9.32, 8.513, 17.373], [2.458, 4.881, 21.406], [2.45, 2.995, 19.654], [1.233, 1.195, 19.567], [7.72, 6.39, 19.585], [10.174, 9.926, 24.633], [3.964, 6.355, 20.971], [0.824, 8.174, 25.054], [0.818, 1.178, 25.055], [4.924, 2.927, 24.632], [2.556, 1.154, 21.348], [0.822, 4.674, 25.054], [7.737, 4.655, 21.406], [3.631, 8.177, 24.996], [3.929, 10.04, 20.85], [10.173, 2.927, 24.63], [3.047, 6.649, 17.194], [2.045, 9.859, 19.609], [8.489, 10.37, 17.473], [6.398, 9.925, 23.234], [8.921, 6.428, 23.045], [9.432, 9.158, 14.02], [6.477, 10.357, 17.039], [0.151, 3.702, 16.716], [3.881, 0.867, 18.913], [8.986, 3.609, 17.661], [9.919, 10.738, 18.927], [10.12, 7.756, 14.968], [7.738, 8.168, 21.367], [6.57, 6.203, 16.617], [9.148, 10.217, 15.425], [6.525, 8.017, 19.767], [0.876, 4.161, 15.01], [5.162, 8.102, 21.196], [10.197, 8.336, 20.861], [0.316, 5.312, 13.894], [10.32, 7.084, 16.783], [6.74, 7.676, 17.602], [7.485, 2.772, 12.755], [4.805, 6.147, 16.277], [8.436, 5.336, 12.107], [10.296, 4.665, 21.258], [3.837, 8.669, 16.898], [7.712, 1.043, 10.654], [7.931, 3.264, 19.337], [1.469, 5.957, 16.175], [3.202, 4.31, 17.364], [4.697, 10.225, 17.493], [1.325, 1.173, 12.829], [7.694, 9.572, 19.305], [3.486, 2.61, 17.786]]}, "run_times": ["melt and quench of 2 cells with the learned potential PET-MAD, 64 runs (174 atoms): 3,138 to 5,772 s each on 4 vCPUs (AMD EPYC, Intel Xeon).", "r²SCAN relaxation, 128 runs (174 atoms): 139 to 947 s each on 16 vCPUs (AMD EPYC, Intel Xeon).", "HSE06 single point, 4 runs (174 atoms): 534 to 1,585 s each on 16 vCPUs (AMD EPYC, Intel Xeon)."]}